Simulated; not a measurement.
{"formula": "Cs2UO2Se2", "space_group": "C2/m", "property": "relaxed structure and formation energy", "method": {"name": "r²SCAN+rVV10", "program": "dft", "known_error": "On compounds of Pa to Cm in our tests, with or without rVV10, it missed over 50 measured formation enthalpies by 0.07 to 0.08 eV per atom and 147 volumes by 2.2% on average. Its competing phases and elements may have used any of our builds. Put on one zero, their energies agreed within 0.13 meV per atom in nine of ten, but about one magnetic run in fifty ended in another state."}, "notes": ["A learned potential took the relaxation's first steps, and DFT finished it. No distortion of lower symmetry was looked for, except any that an order of spins or orbitals brings, so the crystal may be unstable against one.", "The values with spin–orbit coupling rest on a further run, with no atom moved. All the others leave it out. With Pa to Cm we haven't tested the coupling's effect on the formation energy against measurement, and it can differ much between functionals and between programs.", "The hull is built from a list of measured and predicted phases of these elements, in the same method. Most of those were relaxed by a learned potential and then loosely by DFT, which in a few left the potential's cell as it was.", "In our tests the cohesive energies of Th to Cm missed by up to 1 eV per atom.", "Our list of phases has no other structure of this formula, so none was compared.", "Uranium has no stable isotope, so this crystal is radioactive.", "The gap in r²SCAN+rVV10 is typically 20 to 30% too narrow, by our tests.", "With spin–orbit coupling a gap in r²SCAN+rVV10 is usually too narrow, so it needn't be nearer the real one than the gap without."], "values": {"formation_energy_eV_per_atom": -2.275, "energy_above_hull_meV_per_atom": 0, "cohesive_energy_eV_per_atom": 4.94, "band_gap_eV": 1.42, "gap_is_direct": false, "least_direct_gap_eV": 1.45, "density_g_per_cm3": 5.65, "volume_Å3_per_atom": 29.11, "magnetic_order": "none", "formation_energy_with_spin_orbit_eV_per_atom": -2.296, "band_gap_with_spin_orbit_eV": 1.11, "least_direct_gap_with_spin_orbit_eV": 1.13, "dimensions_of_bonding": 3, "is_polar": false, "nearest_neighbours_Å": {"U–O": 1.82, "U–Se": 2.86, "Cs–O": 3.06}, "neighbours": {"Cs": "3 O (2 at 3.06 and 1 at 3.15 Å) and 5 Se (1 at 3.69, 2 at 3.72 and 2 at 3.82 Å)", "U": "2 O at 1.82 Å (180° apart) and 4 Se at 2.86 Å [UO₂Se₄ octahedron, uneven bonds, angles 83 to 97°]", "O": "1 U at 1.82 Å and 3 Cs (2 at 3.06 and 1 at 3.15 Å)", "Se": "2 U at 2.86 Å (97° apart) and 5 Cs (1 at 3.69, 2 at 3.72 and 2 at 3.82 Å)"}, "lowest_mixture_of_other_formulas": [{"formula": "Cs2Se2", "space_group": "Pbam", "share_of_atoms": 0.571, "formation_energy_eV_per_atom": -1.179, "structure_is_by_analogy": true}, {"formula": "UO2", "space_group": "Cmce", "share_of_atoms": 0.429, "formation_energy_eV_per_atom": -3.712, "structure_is_from": "our own calculations"}], "energy_above_that_mixture_meV_per_atom": -10}, "structure": {"cell": {"a": 13.687, "b": 4.272, "c": 8.036, "beta": 119.86}, "sites": [["Cs", "4i", 0.1784, 0, 0.7001], ["U", "2a", 0, 0, 0], ["O", "4i", 0.1475, 0, 0.0634], ["Se", "4i", 0.4581, 0, 0.7366]], "relaxed_in": "r²SCAN+rVV10", "before_relaxation": {"source": "a guess, made by putting other elements into another crystal's structure, and relaxing or resizing it with learned potentials", "space_group": "C2/m", "cell": {"a": 13.884, "b": 4.272, "c": 8.11, "beta": 119.64}, "sites": [["Cs", "4i", 0.1786, 0, 0.7004], ["U", "2a", 0, 0, 0], ["O", "4i", 0.1465, 0, 0.0636], ["Se", "4i", 0.4587, 0, 0.7372]]}}, "notes_on_the_results": {"notes": ["Through its 2 O and 4 Se, U shares edges with 2 U. That count leaves out Cs.", "The formation energy is relative to bcc Cs, α-U, O₂ molecules and trigonal Se.", "The relaxed crystal is itself among the listed phases, one built by analogy with a form of Cs₂UO₂S₂.", "No moments survive from a start with parallel spins.", "The band gap is indirect, from the zone-boundary point k = (0, 0, 0.5) to the zone-boundary point k = (0.5, 0.5, −0.5). The least direct gap lies at the zone-boundary point k = (0, 0, 0.5). Here k is in the reciprocal axes of the conventional cell."]}, "run_times": {"relaxation_and_ground_state": ["The learned potential PET-OMat, first guess at the structure, which DFT may not use (7 atoms): 9 s on 4 vCPUs (AMD EPYC).", "r²SCAN+rVV10 single point, 3 runs (7 atoms): from 7 s (36 k-points) to 29 s (200 k-points) on 4 vCPUs, summing to 49 s.", "r²SCAN+rVV10 relaxation (7 atoms, 48 k-points, 5 steps): 81 s on 4 vCPUs (AMD EPYC).", "r²SCAN+rVV10 single point with band energies (7 atoms, 48 k-points, bands at 107 k-points): 9 s on 16 vCPUs (AMD EPYC).", "r²SCAN+rVV10 single point with band energies, 2 runs (7 atoms, 48 k-points): 12 s (bands at 11 k-points) and 14 s (bands at 53 k-points) on 4 vCPUs.", "r²SCAN+rVV10+SOC single point with band energies, 2 runs (7 atoms, 36 k-points): 6 s (bands at 12 k-points) and 28 s (with a search for the band edges over many further k-points) on 16 vCPUs.", "Together these used 22 vCPU-minutes."]}}